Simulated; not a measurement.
{"formula": "Li2La2Sb2S", "space_group": "I4/mmm", "property": "refractive index and optical absorption", "method": {"name": "r²SCAN+rVV10 by independent particles, moved to HSE06's gap, without excitons, local fields, phonons or spin–orbit coupling", "program": "dft"}, "notes": ["If p, d or f levels of Sb form a band edge, spin–orbit coupling mixes them, which can brighten a weak or forbidden transition, though not one that parity forbids, and can shrink the spread between polarisations. r²SCAN+rVV10 misplaces the f levels of La, so the transitions from or to them are unreliable."], "caution": "Some of these results are doubtful; see the notes after them.", "structure": {"cell": {"a": 4.65, "c": 17.472}, "sites": [["Li", "4c", 0, 0.5, 0], ["La", "4e", 0, 0, 0.163], ["Sb", "4e", 0, 0, 0.3537], ["S", "2a", 0, 0, 0]], "relaxed_in": "r²SCAN+rVV10", "starting_structure": "a calculated one from the Alexandria database"}, "values": {"refractive_index_at_589_nm": null, "onset_of_direct_absorption_at_1_per_μm_eV": null}, "ground_state": {"method": "r²SCAN+rVV10", "program": "dft", "energy_above_hull_meV_per_atom": 77, "magnetic_order": "none"}, "notes_on_the_results": {"notes": ["The unshifted direct gap is under 0.15 eV. The dipoles grow as one over that gap, and a shift doesn't shrink them, so the absorption near the edge can be far too high. So none of the figures in these notes is given as a value.", "Optical spectrum by independent particles, in the DFT code with r²SCAN+rVV10, without excitons, local fields, phonons or spin–orbit coupling. Every transition is moved down by 0.01 eV, which makes the least direct gap 0.08 eV, as in HSE06. That is also its band gap.", "The transition across r²SCAN+rVV10's least direct gap, at Γ, is forbidden or nearly so: its Kane energy 2|p|²/m is under 0.01 eV. The first one at that point whose mean Kane energy is 1 eV or more lies 0.11 eV higher.", "Averaged over polarisations, absorption reaches 1 per μm (10⁴ cm⁻¹) at 0.16 eV, which is 0.09 eV above the band gap of 0.08 eV, and 10 per μm at 0.98 eV. At 589 nm (2.10 eV) it is 27 per μm.", "Some polarisation reaches 1 per μm at 0.16 eV, and at 0.91 eV all of them do, a spread of 0.75 eV. By axis, it is first reached at 0.16 eV across c and 0.91 eV along c.", "Up to 7 eV, the mean ε₂, smoothed by 0.1 eV, has peaks of 9.1 at 0.3 eV, 9.5 at 2.4 eV and 10 at 3.2 eV.", "With the ions held, the mean permittivity is 22.28 in the static limit, for a long-wave index of 4.72 and a birefringence of 1.846. At 589 nm the mean refractive index is 3.21 (3.25 across c and 3.13 along c), with a birefringence of 0.117. That photon's energy lies above the direct gap, so the index there is the real part of a complex one, and can change fast with the wavelength. The mean index doesn't rise from 656 nm to 486, where it is 3.30 and 2.93, so it has no Abbe number.", "Sunlight (AM1.5G) offers 69.0 mA/cm² above the band gap of 0.08 eV, of which a film 500 nm thick on a mirror, with no reflection at its front, absorbs 68.6. With only the radiative loss of a perfect absorber with that gap, the film's efficiency would be 0.1%.", "The remaining notes are on the crystal's structure and ground state.", "In r²SCAN+rVV10, a gap as narrow as this crystal's is often half the real one, or less."], "on_the_method": {"known_error": "Our tests don't cover a spectrum that fails its checks."}}, "run_times": {"this_property": ["HSE06 single point with band energies, 6 runs (7 atoms, 72 k-points): from 10 s (bands at 1 k-point) to 46 s (bands at 3 k-points) on 16 vCPUs (Intel Xeon), summing to 2.1 min.", "r²SCAN+rVV10 single point with independent-particle optics (7 atoms, 400 k-points, 200-point k-mesh for the optics, 91 bands, k·p interpolation between the k-points): 49 s on 4 vCPUs (Intel Xeon).", "r²SCAN+rVV10 single point with independent-particle optics (7 atoms, 400 k-points, 1 k-point for the optics, 34 empty bands): 22 s on 4 vCPUs (Intel Xeon).", "Together these used 39 vCPU-minutes."]}}